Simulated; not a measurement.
{"series": "Core levels of the products of the adsorption of the hydrides of Si, P, S and Cl on bare NiSi(010), in the setting Pnma, whose b is the shortest axis", "what_changes": "the element", "about": "These values are gathered from the members' own records, and the series may have further members that aren't given here. A pair of members is compared in the methods that have both. The methods disagree on it if two put it in opposite orders, each by more than any stated margin, and it's otherwise too close to tell if one is within that margin. Signs are counted likewise. A percentage is null where the mean size is within the margin. Agreement between methods doesn't show that they're right.", "quantities": [{"quantity": "shift of the named atom's line from the free molecule's, in eV", "methods_and_checks": ["Plane-wave PAW DFT in VASP 6.6.1, as the difference of total energies with and without a core hole, corrected on a surface for the hole's periodic images. Each functional takes the same structure, which r²SCAN+rVV10 in our DFT code relaxed, mostly from a learned potential's proposal. Each element's binding energies are tied to one measured line, so the functionals' agreement on their size shows little, and it's their changes between members that test them. The runs have a frozen core, and on our test molecules r²SCAN's 2p shifts of Al, Si, P and S were on average 6 to 7% larger than all-electron PySCF's, by up to 0.6 eV, and some metals' were off by as large a share or more. A small shift whose initial- and final-state parts nearly cancel can be off by a larger one. A member with unlike atoms of an element gives the sort that its note names. Unless the quantity names an element, that atom can be of another element from one member to the next, as the one that binds comes first. Outside metals each face has its own zero, its vacuum level, so a change of binding energy between faces includes that of their potentials, and spectra wouldn't show it as it stands. Members can differ in their site and coverage, and their own records have the known errors."], "members": [{"member": "SiH4", "note": "2p3/2 of Si in SiH3, bonded to 3 H, and to 2 Ni and Si of the surface; counted from free SiH4's Si bonded to 4 H; its sort is unchecked against measurements", "r²SCAN": -2.24, "RPBE": -2.42, "PBEsol": -2.19}, {"member": "PH3", "note": "2p3/2 of P in PH2, bonded to 2 H, and to 2 Si of the surface; counted from free PH3's P bonded to 3 H; its sort is unchecked against measurements", "r²SCAN": -2.0, "RPBE": -2.22, "PBEsol": -2.03}, {"member": "H2S", "note": "2p3/2 of S in SH, bonded to H, and to Si of the surface; counted from free H2S's S bonded to 2 H; its sort is unchecked against measurements", "r²SCAN": -3.41, "RPBE": -3.57, "PBEsol": -3.37}, {"member": "HCl", "note": "2p3/2 of Cl, bonded to Si of the surface; counted from free HCl's Cl bonded to H; its sort is unchecked against measurements", "r²SCAN": -4.04, "RPBE": -4.21, "PBEsol": -4.01}], "agreement": {"margin": 0.1, "all methods": {"on_each_member's_sign": {"agree": 4, "disagree": 0}, "on_each_pair's_order": {"agree": 6, "disagree": 0}}, "RPBE against r²SCAN": {"on_each_member's_sign": {"agree": 4, "disagree": 0}, "on_each_pair's_order": {"agree": 6, "disagree": 0}, "mean_difference": -0.182, "mean_absolute_difference_as_percent_of_the_mean_size": 6.2, "mean_absolute_difference_in_changes_between_members_as_percent_of_their_mean_size": 2.6}, "PBEsol against r²SCAN": {"on_each_member's_sign": {"agree": 4, "disagree": 0}, "on_each_pair's_order": {"agree": 6, "disagree": 0}, "mean_difference": 0.0225, "mean_absolute_difference_as_percent_of_the_mean_size": 1.3, "mean_absolute_difference_in_changes_between_members_as_percent_of_their_mean_size": 3.4}}}, {"quantity": "shift from the substrate's own line, of a surface atom that the species has changed, in eV", "methods_and_checks": ["Plane-wave PAW DFT in VASP 6.6.1, as the difference of total energies with and without a core hole, corrected on a surface for the hole's periodic images. Each functional takes the same structure, which r²SCAN+rVV10 in our DFT code relaxed, mostly from a learned potential's proposal. Each element's binding energies are tied to one measured line, so the functionals' agreement on their size shows little, and it's their changes between members that test them. The runs have a frozen core, and on our test molecules r²SCAN's 2p shifts of Al, Si, P and S were on average 6 to 7% larger than all-electron PySCF's, by up to 0.6 eV, and some metals' were off by as large a share or more. A small shift whose initial- and final-state parts nearly cancel can be off by a larger one. A member with unlike atoms of an element gives the sort that its note names. Unless the quantity names an element, that atom can be of another element from one member to the next, as the one that binds comes first. Outside metals each face has its own zero, its vacuum level, so a change of binding energy between faces includes that of their potentials, and spectra wouldn't show it as it stands. Members can differ in their site and coverage, and their own records have the known errors."], "members": [{"member": "SiH4", "note": "2p3/2 of surface Ni bonded to H and 5 Si, and to Si of the species; its sort is unchecked against measurements", "r²SCAN": -0.56, "RPBE": -0.53, "PBEsol": -0.5}, {"member": "PH3", "note": "2p3/2 of surface Si bonded to 4 Ni and Si, and to P of the species; its sort is unchecked against measurements", "r²SCAN": -0.09, "RPBE": -0.11, "PBEsol": -0.08}, {"member": "H2S", "note": "2p3/2 of surface Si bonded to 4 Ni and Si, and to S of the species; its sort is unchecked against measurements", "r²SCAN": -0.02, "RPBE": -0.05, "PBEsol": -0.03}, {"member": "HCl", "note": "2p3/2 of surface Si bonded to 4 Ni and Si, and to Cl of the species; its sort is unchecked against measurements", "r²SCAN": 0.27, "RPBE": 0.22, "PBEsol": 0.23}], "agreement": {"margin": 0.1, "all methods": {"on_each_member's_sign": {"agree": 2, "disagree": 0, "too_close_to_tell": 2}, "on_each_pair's_order": {"agree": 5, "disagree": 0, "too_close_to_tell": 1}}, "RPBE against r²SCAN": {"on_each_member's_sign": {"agree": 2, "disagree": 0, "too_close_to_tell": 2}, "on_each_pair's_order": {"agree": 5, "disagree": 0, "too_close_to_tell": 1}, "mean_difference": -0.0175, "mean_absolute_difference_as_percent_of_the_mean_size": 13.8, "mean_absolute_difference_in_changes_between_members_as_percent_of_their_mean_size": 9.8}, "PBEsol against r²SCAN": {"on_each_member's_sign": {"agree": 2, "disagree": 0, "too_close_to_tell": 2}, "on_each_pair's_order": {"agree": 5, "disagree": 0, "too_close_to_tell": 1}, "mean_difference": 0.005, "mean_absolute_difference_as_percent_of_the_mean_size": 12.8, "mean_absolute_difference_in_changes_between_members_as_percent_of_their_mean_size": 12.5}}}]}